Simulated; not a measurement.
{"formula": "RbCO2F", "space_group": "P2_1/m", "property": "band gap", "method": {"name": "HSE06, without phonons or spin–orbit coupling, but for the values that name the coupling", "program": "dft"}, "notes": ["Coordinates of k are in the reciprocal axes of the conventional cell."], "values": {"band_gap_eV": 7.0, "gap_type": "indirect", "valence_top_at": "zone-boundary point k = (0.5, 0, −0.5)", "conduction_bottom_at": "Γ", "least_direct_gap_eV": 7.09, "least_direct_gap_at": "Γ", "band_gap_with_spin_orbit_eV": 7.0}, "structure": {"cell": {"a": 4.685, "b": 5.721, "c": 7.102, "beta": 107.21}, "sites": [["Rb", "2e", 0.0917, 0.25, 0.2752], ["C", "2e", 0.4809, 0.25, 0.7356], ["O", "4f", 0.385, 0.052, 0.6967], ["F", "2e", 0.7972, 0.25, 0.8559]], "relaxed_in": "r²SCAN", "starting_structure": "a calculated one, made by putting other elements into a structure from the Materials Project or the Crystallography Open Database and relaxing it with the learned potential PET-OMat"}, "ground_state": {"method": "r²SCAN", "program": "dft", "energy_above_hull_meV_per_atom": 14, "band_gap_eV": 5.8, "magnetic_order": "none"}, "notes_on_the_results": {"notes": ["Spin–orbit coupling doesn't change the gap in r²SCAN on this structure, and so is taken not to change HSE06's."], "on_the_method": {"known_error": "In our tests on 19 crystals other than halides to which it gave over 6 eV, HSE06 missed the measured gap, mostly an edge of absorption, by 0.65 eV on average, and was usually too narrow."}}, "run_times": {"this_property": ["HSE06 single point with band energies (10 atoms, 36 k-points, bands at 7 k-points): 19 s on 16 vCPUs (Intel Xeon).", "r²SCAN+SOC single point with band energies (10 atoms, 48 k-points, with a search for the band edges over many further k-points): 8 s on 16 vCPUs (Intel Xeon).", "Together these used 7.2 vCPU-minutes.", "Of these, the runs added for a study of the band edges with spin–orbit coupling (methods run: r²SCAN+SOC) used 2.1 vCPU-minutes.", "A calculation may also rest on runs that weren't added for it."]}}